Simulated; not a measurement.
{"fragment": "RuO(tmm)", "formula": "RuC4H6O", "abbreviations": {"tmm": "trimethylenemethane, C4H6"}, "face": "Ru(10-15)", "about": "Part of a network of reactions for the thermal atomic layer deposition of Ru on itself. The slab was cut from the crystal at rev-vdW-DF2's lattice (a = 2.711, c = 4.276 Å), and is 7.2 Å thick, with its lowest 50% of atoms held. It has narrow (0001) terraces, between steps of both close-packed sorts. In rev-vdW-DF2's tests of this slab with Cl, CO and an adatom, a finer k-mesh than the energies' moved an energy of adsorption by up to 0.01 eV (0.6%), a wider cell (where the site was the same) by 0.01 eV (0.6%), and more held layers by 0.13 eV (7.0%), where the percentages are of those energies' mean size.", "method": "Plane-wave PAW DFT. rev-vdW-DF2 made the structures and vibrations, from starts that learned potentials proposed, and r²SCAN+rVV10, optB88-vdW and RPBE are single points on those structures. optB88-vdW is close kin to rev-vdW-DF2, so their agreement shows little, and RPBE has no dispersion, so it binds large fragments too weakly. A star marks what is adsorbed. Each fragment is alone in its cell on a clean face, where a film that grows is crowded and rough. Energies are electronic, with no zero-point energy unless they say so. The slab is Ru80, with its lowest 40 atoms held, in a cell of 1.35 nm² by 25 Å, with a dipole correction. Its k-mesh is 2×2 shifted for structures and 3×3 for energies, which are extrapolated from a Gaussian smearing of 0.2 eV. Each energy had a search for lower electronic states. rev-vdW-DF2's also tested for a magnet, and the other methods have spin only where it found one. Free molecules and solids were relaxed in rev-vdW-DF2 too, in cells and meshes of their own, and each method has one cutoff for them and the slab. Atoms count as bonded within 1.22 times the sum of their covalent radii plus 0.1 Å, and hollows of different stacking aren't told apart. Wavenumbers are with the slab held still, so by the reduced mass the stretch of a bond to one of its atoms is too low, by up to about half where that atom is much the lighter.", "search": "The learned potential PET-MAD relaxed 112 starts, which were made by docking it at random sites. It then tried 96 changes to the lowest. Another learned potential relaxed 144 more starts. DFT relaxed 5 of the proposed structures.", "known_errors": ["Against 9 binding energies of H, O and small molecules on Ru, Rh and Ir, derived from measurements, the mean absolute error was 0.33 eV (29% of the mean size) in rev-vdW-DF2, 0.49 (43%) in r²SCAN+rVV10, 0.33 (29%) in optB88-vdW and 0.29 (25%) in RPBE. In rev-vdW-DF2, all of them were too strong. RPBE's error is mostly that of NH₃ and two alkanes, which it binds too weakly or not at all. In rev-vdW-DF2, 7 differences between them of over 0.2 eV (0.61 on average) were 25% off, and 100% had the right sign. So rev-vdW-DF2 missed our pass mark (0.2 eV and 25%, with differences under 50% off and 85% right in sign). Trends between faces are barely tested. No measured case had a halogen, a precursor or a large ligand, or was on Mo or a compound.", "In all 26 whole reactions that were checked against tabulated enthalpies (of metal halides, carbonyls and RuO₄), all four methods put the way from the gaseous precursor to the film too far uphill, by a mean 1.6 to 1.9 eV a molecule (47% to 57% of the mean size). Their spread doesn't show this error, and how it's shared among the steps is unknown.", "A random 75 early fragments were searched again, about three times as hard and from another seed. In rev-vdW-DF2 that found a state over 0.1 eV lower (3% of a mean formation energy) in 6 of them, by at most 0.8 eV. The larger ones among them had had about 50 to 65 starts on PET-MAD, where later ones have 112."], "first_starts_that_became_something_else_on_PET-MAD": {"Ru(tmm)* + O*": 4, "RuHO(CH2C(CH)CH2)*": 2, "RuH(CH2C(CH)CH2)* + O*": 1}, "formation_energy_eV": {"reaction": "Ru(solid) + 4 CH4(g) + H2O(g) → RuO(tmm)* + 6 H2(g)", "rev-vdW-DF2": 1.63, "r²SCAN+rVV10": 1.74, "optB88-vdW": 1.63, "RPBE": 3.51, "range": "1.88 eV, 88% of their mean size (0.11 eV without RPBE)", "signs": "agree"}, "in_rev-vdW-DF2": {"bonded": "Ru to 5 Ru; C to 1 Ru (×3); O to 2 Ru", "bonds_to_the_slab_Å": {"Ru1–Ru(s)": [2.51, 2.51, 2.52, 2.52, 2.66], "C2–Ru(s)": [2.12], "C6–Ru(s)": [2.33], "C9–Ru(s)": [2.12], "O12–Ru(s)": [2.06, 2.06]}, "own_bonds_Å": {"C2–C5": 1.45, "Ru1–C6": 2.25, "C5–C6": 1.47, "C5–C9": 1.45, "Ru1–O12": 2.01}, "bader_charge_e": -0.97, "bader_charges_e": {"Ru1": 0.38, "C2": -0.17, "C5": -0.04, "C6": -0.28, "C9": -0.17, "O12": -0.86}, "work_function_eV": {"clean": 4.87, "with_it": 4.6}, "d_band_centre_of_the_bonded_atoms_when_clean_eV": -1.42, "largest_move_of_a_slab_atom_Å": 0.18, "wavenumbers_cm-1": "102 110 139 151 162 207 281 283 330 354 399 442 442 560 567 626 671 683 839 858 891 985 988 1014 1064 1269 1313 1368 1411 1418 2827 2902 2965 2969 3046 3048", "poses_and_their_eV_above_it_on_the_structures_mesh": [["Ru to 5 Ru; C to 1 Ru (×3); O to 2 Ru", 0.0], ["Ru to 5 Ru; C to 2 Ru (×2); C to 1 Ru; O to 2 Ru", 0.25], ["Ru to 5 Ru; C to 1 Ru; O to 2 Ru", 0.84], ["Ru to 5 Ru; C to 2 Ru; H to 1 Ru; C to 1 Ru; O to 2 Ru", 0.9]], "structure_Å": "Ru1 0.00 0.00 0.57; C2 -4.18 0.83 2.08; H3 -5.14 0.68 2.59; H4 -3.64 1.72 2.41; C5 -3.38 -0.36 1.91; C6 -1.93 -0.22 1.70; H7 -1.58 0.74 2.13; H8 -1.39 -1.09 2.12; C9 -3.92 -1.69 2.08; H10 -4.90 -1.74 2.58; H11 -3.22 -2.46 2.42; O12 1.78 0.19 1.48; Ru(s) -0.30 1.40 -1.50; Ru(s) 0.00 -1.43 -1.50; Ru(s) -2.38 -0.26 -0.58; Ru(s) 1.90 1.52 -0.09; Ru(s) 2.19 -1.07 -0.09; Ru(s) -4.71 0.90 0.03; Ru(s) -4.41 -1.89 0.03"}, "run_times": ["a search for a fragment's poses with the learned potential PET-MAD (92 atoms): 608 s on 16 vCPUs (AMD EPYC).", "relaxations with a learned potential, and not DFT (92 atoms): 35 s on one shared H100.", "rev-vdW-DF2 relaxation of a slab, 6 runs (80 to 92 atoms): 45 to 665 s each on 16 vCPUs (AMD EPYC, Intel Xeon).", "rev-vdW-DF2 single point on a slab, with a search for lower electronic states, 3 runs (80 to 92 atoms): 31 to 734 s each on 16 vCPUs (AMD EPYC).", "r²SCAN+rVV10 single point on a slab, with a search for lower electronic states, 2 runs (80 to 92 atoms): 170 to 360 s each on 16 vCPUs (AMD EPYC, Intel Xeon).", "optB88-vdW single point on a slab, with a search for lower electronic states, 2 runs (80 to 92 atoms): 45 to 122 s each on 16 vCPUs (AMD EPYC, Intel Xeon).", "RPBE single point on a slab, with a search for lower electronic states, 2 runs (80 to 92 atoms): 39 to 55 s each on 16 vCPUs (AMD EPYC).", "rev-vdW-DF2 force constants of an adsorbate by finite differences in the DFT code, 2 runs (92 atoms): 1,019 to 1,224 s each on 16 vCPUs (AMD EPYC, Intel Xeon)."]}